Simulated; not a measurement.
{"formula": "C13H15N3O2", "space_group": "P2_1/m", "property": "effective masses", "method": {"name": "r²SCAN+rVV10 without spin–orbit coupling or phonons, as the bare bands' conductivity masses, averaged over each edge's carriers at 300 K", "program": "The DFT code and BoltzTraP2 26.3.1"}, "notes": ["A carrier's mass is the harmonic mean over directions.", "The distance to the next band is the least at one k-point, among the states within 0.1 eV of the edge.", "A density-of-states mass gives the effective density of states at 300 K, and can lie under the conductivity mass where a band isn't parabolic.", "Values are capped at 50 mₑ. A heavier mass is only rough, and the interpolation's noise can make it far too light.", "Coordinates of k are in the reciprocal axes of the conventional cell."], "caution": "The crystal's structure or ground state is in some doubt; see the notes after the results.", "values": {"electron_mass_mₑ": 5.1, "electron_masses_by_direction_mₑ": {"along b": 2.4, "along a": 5.7, "normal to the ab plane": "over 50"}, "electron_density_of_states_mass_mₑ": 5.5, "effective_density_of_conduction_states_at_300_K_per_cm3": 3.2e+20, "conduction_bottom_at": "zone-boundary point k = (0.5, 0, −0.5)", "distance_to_the_next_conduction_band_eV": 0.6, "hole_mass_mₑ": 21, "hole_masses_by_direction_mₑ": {"along b": 12, "at 5° from a": 23, "at 5° from the normal to the ab plane": "over 50"}, "hole_density_of_states_mass_mₑ": 12, "effective_density_of_valence_states_at_300_K_per_cm3": 1e+21, "valence_top_at": "zone-boundary point k = (0.5, 0, −0.5)", "distance_to_the_next_valence_band_eV": 0.0}, "structure": {"cell": {"a": 8.341, "b": 6.548, "c": 10.625, "beta": 101.81}, "sites": [["C", "2e", 0.0289, 0.25, 0.3454], ["C", "2e", 0.0464, 0.25, 0.5757], ["C", "2e", 0.12, 0.25, 0.4695], ["C", "2e", 0.177, 0.25, 0.6934], ["C", "2e", 0.3, 0.25, 0.5151], ["C", "2e", 0.7846, 0.25, 0.4364], ["C", "2e", 0.8587, 0.25, 0.3299], ["C", "2e", 0.878, 0.25, 0.5612], ["C", "2e", 0.8971, 0.25, 0.0227], ["C", "4f", 0.3098, 0.5674, 0.1216], ["C", "4f", 0.4866, 0.5641, 0.1932], ["H", "2e", 0.0887, 0.25, 0.2641], ["H", "2e", 0.6526, 0.25, 0.4243], ["H", "2e", 0.7825, 0.25, 0.234], ["H", "2e", 0.8189, 0.25, 0.643], ["H", "2e", 0.9799, 0.25, 0.9542], ["H", "4f", 0.0778, 0.6138, 0.9171], ["H", "4f", 0.2286, 0.5578, 0.1917], ["H", "4f", 0.2859, 0.0665, 0.0589], ["H", "4f", 0.4314, 0.0519, 0.8752], ["H", "4f", 0.4946, 0.5665, 0.7417], ["O", "2e", 0.1649, 0.25, 0.8053], ["O", "2e", 0.4054, 0.25, 0.4521], ["N", "2e", 0.3256, 0.25, 0.6502], ["N", "2e", 0.4818, 0.25, 0.7283], ["N", "2e", 0.7257, 0.25, 0.9577]], "relaxed_in": "r²SCAN+rVV10", "starting_structure": "a measured one from the Crystallography Open Database"}, "ground_state": {"method": "r²SCAN+rVV10", "program": "dft", "energy_above_hull_meV_per_atom": 215, "magnetic_order": "none"}, "notes_on_the_results": {"notes": ["Electrons, whose edge lies at the zone-boundary point k = (0.5, 0, −0.5): 2.40 mₑ along b, 5.73 along a and over 1800 normal to the ab plane, with a harmonic mean of 5.07. Their density-of-states mass, with all bands and valleys, is 5.51 mₑ. At the edge's own wavevector, the next band lies 0.88 eV higher. Among the states within 0.1 eV of the edge, that vertical distance falls to about 0.60 eV.", "Holes, whose edge lies at the zone-boundary point k = (0.5, 0, −0.5): 11.7 mₑ along b, 23.3 at 5° from a and 83 at 5° from the normal to the ab plane, with a harmonic mean of 21.4. Their density-of-states mass, with all bands and valleys, is 11.8 mₑ. At the edge's own wavevector, the next band lies 0.17 eV lower. Among the states within 0.1 eV of the edge, that vertical distance falls to zero.", "The remaining notes are on the crystal's structure and ground state.", "Its volume ends 7% smaller than in the measured structure from which it began. The calculation leaves out thermal and zero-point expansion.", "In our tests on crystals of molecules, so narrow a gap in r²SCAN+rVV10 was typically 25 to 40% narrower than HSE06's, which may itself be too narrow."], "on_the_method": {"known_error": "We have no test on crystals of molecules or on bands as narrow as its electrons' and holes', whose masses depend strongly on the functional, and whose real carriers often hop as small polarons."}}, "run_times": {"this_property": ["r²SCAN+rVV10 single point with band energies, 6 runs (66 atoms, 18 k-points): from 9 s (bands at 2 k-points) to 58 s (bands at 213 k-points) on 16 vCPUs, summing to 3.0 min.", "BoltzTraP2, band interpolation and Boltzmann transport (66 atoms, 6 bands, 285 irreducible k-points): 3 s on 4 vCPUs (Intel Xeon).", "Together these used 48 vCPU-minutes."]}}